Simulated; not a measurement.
{"formula": "HoVO3", "space_group": "P2_1/c", "property": "band gap", "method": {"name": "HSE06, without phonons or spin–orbit coupling", "program": "our DFT code", "known_error": "In our tests on seven magnetic oxides of Ti or V, HSE06's gap was 0.9 to 2.2 eV wider than the measured one."}, "notes": ["Real 4f levels can lie within the gap, and absorb light below it.", "Excitations within a partly filled d shell can absorb light far below this gap.", "Coordinates of k are in the reciprocal axes of the conventional cell.", "The remaining notes are on the crystal's structure and ground state.", "Ho is calculated as trivalent, with its 4f electrons held in the core, so their moment and levels are left out. Its PAW file is pslibrary's, regenerated with an added f projector that was set by agreement with VASP.", "r²SCAN+U can choose the wrong magnetic order, or give one to a crystal that really has none.", "With a U, an order of the d orbitals can distort a crystal far more than it really does."], "structure": {"cell": {"a": 7.498, "b": 5.249, "c": 5.638, "beta": 90.06}, "sites": [["Ho", "4e", 0.2501, 0.0228, 0.4273], ["V", "2a", 0, 0, 0], ["V", "2b", 0.5, 0, 0], ["O", "4e", 0.0578, 0.1941, 0.6889], ["O", "4e", 0.2502, 0.6157, 0.541], ["O", "4e", 0.4402, 0.1837, 0.7005]], "relaxed_in": "r²SCAN+U (U = 1 eV on V)", "starting_structure": "a measured one from the Crystallography Open Database"}, "values": {"band_gap_eV": 2.79, "gap_type": "direct", "valence_top_at": "zone-boundary point k = (0, 0.5, 0.5)", "conduction_bottom_at": "zone-boundary point k = (0, 0.5, 0.5)", "least_direct_gap_eV": 2.79, "sizes_of_the_largest_moments_within_atomic_spheres_μB": {"V": 1.49}}, "measured": ["Measured on HoVO3 (Pnma): ordered moment 1.42 μB (single crystal, for V, 6 K, single-crystal neutron diffraction)."], "ground_state": {"method": "r²SCAN+U", "program": "our DFT code", "energy_above_hull_meV_per_atom": 0, "band_gap_eV": 1.32, "magnetic_order_without_4f_moments": "antiferromagnetic"}, "notes_on_the_results": {"notes": ["The valence bands are as high at the zone-boundary point k = (0.5, 0.5, −0.5), to within 0.01 eV.", "The remaining notes are on the crystal's structure and ground state.", "The crystal's structure is within 0.1 Å of space group Pnma.", "The crystal's relaxation began in space group Pnma with 20 atoms in the primitive cell, and didn't keep that symmetry."]}, "run_times": {"this_property": ["Our DFT code, HSE06 single point with band energies, 2 runs (20 atoms, 32 k-points, bands at 2 k-points, spin-polarised): 12 to 13 min each on 16 vCPUs (Intel Xeon).", "Our DFT code, PBEsol+U single point, 2 runs (20 atoms, 12 k-points, spin-polarised): 15 to 63 s each on 16 vCPUs (Intel Xeon).", "Our DFT code, PBEsol+U search for the lowest filling of the orbitals (20 atoms, 12 k-points, spin-polarised, light settings): 48 s on 16 vCPUs (Intel Xeon).", "Together these used 7.2 vCPU-hours."]}}